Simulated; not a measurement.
{"formula": "HgRh2Se4", "space_group": "Fd-3m", "property": "point defect", "of": {"defect": "F on Se's site"}, "method": {"name": "r²SCAN supercell at one k-point, searched from several starting structures in PBEsol, corrected for its size, and set against HSE06's band edges", "program": "VASP 6.6.1, with our DFT code for the band edges and the permittivity, and pydefect 0.10.1 for the correction"}, "notes": ["Charges from +1 to −1 were calculated, in a supercell of 56 atoms whose images lie 10.7 Å apart. There, at one mean-value k-point, away from Γ, VASP relaxed eleven defect structures with PBEsol, and then, with r²SCAN, the best at each charge that the defect held. A relaxation stops, often at its first step in the second functional, once it is predicted to gain under 4 meV more in the first or 8 meV in the second, and that gain is counted. One that runs out of steps may have up to 50 meV left. The size correction (after Kumagai and Oba) uses a static permittivity of 19.0, from our DFT code's perturbation theory with r²SCAN. That functional gives this crystal a direct gap of only 0.50 eV, so the permittivity is a rough one, from a coarse k-mesh that avoids the points of high symmetry.", "This method can miss carriers that trap themselves on low-spin Co in its oxides, so it may miss one on Rh here, and a shallow level may in truth be deep.", "F₂ is taken as no richer than at 1000 K and 1 bar, and all else is at 0 K.", "Only the nearest neighbours are listed, so longer bonds may be left out."], "caution": "The crystal's structure or ground state is in some doubt; see the notes after the results.", "structure": {"origin_choice": 2, "cell": {"a": 10.717}, "sites": [["Hg", "8a", 0.125, 0.125, 0.125], ["Rh", "16d", 0.5, 0.5, 0.5], ["Se", "32e", 0.268, 0.268, 0.268]], "relaxed_in": "r²SCAN", "starting_structure": "a calculated one, made by putting other elements into a structure from the Materials Project or the Crystallography Open Database and relaxing it with the learned potential PET-OMat"}, "values": {"host_band_gap_eV": 0.95, "stable_charges": [1, 0], "transition_levels": [{"charges": "+1/0", "above_valence_band_eV": 0.94, "below_conduction_band_eV": 0.01, "kind": "shallow donor"}], "formation_energy_with_fermi_level_at_valence_band_top_eV": {"+1": 0.42, "0": 1.36, "-1": 2.44}, "formation_energy_with_fermi_level_in_mid_gap_eV": 0.9, "growth_for_these_energies": {"favours_the_defect": "most", "chemical_potentials_from_elements_at_0_K_eV": {"F": -2.72, "Se": -0.63}, "in_equilibrium_with": ["elemental Hg", "solid HgRh₄Se₈ (structure by analogy)", "solid HgF from the Materials Project", "solid RhHg₄ from OQMD"]}}, "ground_state": {"method": "r²SCAN", "program": "our DFT code", "energy_above_hull_meV_per_atom": 2, "magnetic_order": "none"}, "notes_on_the_results": {"notes": ["Aligned by the mean electrostatic potential, HSE06's valence-band top lies 0.28 eV below r²SCAN's, and its conduction-band bottom 0.26 eV above r²SCAN's, whose gap is 0.40 eV with the supercell's settings. These values leave out spin–orbit coupling, which narrows the ground state's gap by 0.09 eV. Unless it is said below, a deep level stays put while those edges move, so its depth changes by that edge's shift.", "The level (+1/0) is shallow: no deeper state of its electron was found by a search that began in PBEsol, and a hydrogen-like model with a calculated band mass of 0.3 free-electron masses binds it by roughly 0.011 eV. No negative state was found to be stable in the gap (though the crossing (+1/−1) lies only 0.06 eV inside the conduction band).", "At a charge of +1, it has 3 Rh at 2.37 Å, where Se had 3 Rh at 2.50 Å and 1 Hg at 2.65 Å (of which 1 Hg is now 3.19 Å away).", "At a charge of −1 it or the atoms near it can rearrange, but the best such structure that was found misses being stable by 0.13 eV where it comes nearest: it has 3 Rh at 2.38 to 2.42 Å and 1 Hg at 2.48 Å, where Se had 3 Rh at 2.50 Å and 1 Hg at 2.65 Å.", "These energies put the crystal 2 meV per atom above its competing phases of other formulas, which is within the functional's error, so it is taken as level with them, which narrows the chemical potentials' range or fixes them.", "The remaining notes are on the crystal's structure and ground state.", "In r²SCAN, a gap as narrow as this crystal's is often half the real one, or less."], "on_the_method": {"known_error": "Twenty donors' levels were 0.15 eV from measured ones on average, but the seven deeper than 0.1 eV were 0.4 off and the worst 1.4; formation energies were 0.5 eV off for Schottky and Frenkel pairs, nearly all in halides, and a like calculation of neutral oxygen vacancies was 0.8 eV off."}}, "run_times": {"this_property": ["Our DFT code, r²SCAN single point (14 atoms, 3×3×3 k-mesh): 9 s on 4 vCPUs (Intel Xeon).", "Our DFT code, HSE06 single point with band energies (14 atoms, 4×4×4 k-mesh, bands at 2 k-points): 2.0 min on 16 vCPUs (Intel Xeon).", "Our DFT code, HSE06 single point (14 atoms, 4×4×4 k-mesh): 22 s on 16 vCPUs (AMD EPYC).", "Our DFT code, r²SCAN single point with band energies (14 atoms, 4×4×4 k-mesh, bands at 4 k-points): 17 s on 4 vCPUs (Intel Xeon).", "Our DFT code, r²SCAN DFPT permittivity and Born charges with their ground state (14 atoms, 3×3×3 k-mesh): 8.6 min on 4 vCPUs (Intel Xeon).", "Our DFT code, r²SCAN DFPT Γ-point phonons with their ground state (14 atoms, 3×3×3 k-mesh): 14 min on 16 vCPUs (Intel Xeon).", "pydefect, finite-size charge corrections, 10 runs: 2 to 3 s each on 4 vCPUs (Intel Xeon), summing to 21 s.", "Its runs, timed or not, include those on the perfect crystal, and any on an element, but not those behind its hull of competing phases."]}}